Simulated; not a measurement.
{"series": "dissociative adsorption, as the strain changes (reaction: B₂H₆(g) → BH₃* + BH₃(g); crystal: Si₀.₂₅Ge₀.₇₅; face: (001)-2×1; cover of the other sites: H; at the two atoms of one dimer (bare Si and bare Si))", "what_changes": "the strain", "about": "These values are gathered from the members' own records, and the series may have further members that aren't given here. A pair of members is compared in the methods that have both. The methods disagree on it if two put it in opposite orders, each by more than any stated margin, and it's otherwise too close to tell if one is within that margin. Signs are counted likewise. A percentage is null where the mean size is within the margin. Agreement between methods doesn't show that they're right.", "quantities": [{"quantity": "the adsorption energy, in eV", "methods_and_checks": [{"for": ["that of growth on Si"], "about": "Plane-wave PAW DFT on slabs in the DFT code, with no zero-point terms. A learned potential proposed the structures, r²SCAN+rVV10 converged them, and any other method is a single point on those. This sort of step missed our check against measurements. Against 3 measured activation energies of hydrides' and HCl's sticking on Si(001) and Ge(001), with zero-point terms added and the lowest of our mechanisms for each, r²SCAN+rVV10 was off by 0.33 eV on average (98% of their mean size), and too low in each. On the same structures the error was 0.26 eV (77%) in HSE06-D3(BJ), 0.21 eV (62%) in rev-vdW-DF2, 0.19 eV (57%) in RPBE. An apparent activation energy of sticking is only a rough measure of the saddle's energy from the gas. RPBE has no dispersion term, so can put a state that dispersion binds, as it does a large adsorbed molecule, far too high. The methods' agreement is therefore also counted without it."}, {"for": ["none"], "about": "Plane-wave PAW DFT on slabs in the DFT code, with no zero-point terms. A learned potential proposed the structures, r²SCAN+rVV10 converged them, and any other method is a single point on those. This sort of step missed our check against measurements. Against 3 measured activation energies of hydrides' and HCl's sticking on Si(001) and Ge(001), with zero-point terms added and the lowest of our mechanisms for each, r²SCAN+rVV10 was off by 0.33 eV on average (98% of their mean size), and too low in each. On the same structures the error was 0.26 eV (77%) in HSE06-D3(BJ), 0.21 eV (62%) in rev-vdW-DF2, 0.19 eV (57%) in RPBE. An apparent activation energy of sticking is only a rough measure of the saddle's energy from the gas. RPBE has no dispersion term, so can put a state that dispersion binds, as it does a large adsorbed molecule, far too high. The methods' agreement is therefore also counted without it. A value “on a cluster” is a hybrid's on the slab, corrected to the named method on a cluster that is cut from it, and so isn't independent of that hybrid's."}], "members": [{"member": "that of growth on Si", "r²SCAN+rVV10": -0.29, "HSE06-D3(BJ)": -0.39, "rev-vdW-DF2": -0.27, "RPBE": 0.24}, {"member": "none", "r²SCAN+rVV10": -0.25, "HSE06-D3(BJ)": -0.33, "rev-vdW-DF2": -0.24, "RPBE": 0.12, "ωB97M-V on a cluster": -0.29}], "agreement": {"margin": 0.03, "all methods but RPBE and ωB97M-V on a cluster": {"on_each_member's_sign": {"agree": 2, "disagree": 0}, "on_each_pair's_order": {"agree": 0, "disagree": 0, "too_close_to_tell": 1}}, "all methods": {"on_each_member's_sign": {"agree": 0, "disagree": 2}, "on_each_pair's_order": {"agree": 0, "disagree": 1}}, "HSE06-D3(BJ) against r²SCAN+rVV10": {"on_each_member's_sign": {"agree": 2, "disagree": 0}, "on_each_pair's_order": {"agree": 1, "disagree": 0}, "mean_difference": -0.09, "mean_absolute_difference_as_percent_of_the_mean_size": 33.3, "mean_absolute_difference_in_changes_between_members_as_percent_of_their_mean_size": 50.0}, "rev-vdW-DF2 against r²SCAN+rVV10": {"on_each_member's_sign": {"agree": 2, "disagree": 0}, "on_each_pair's_order": {"agree": 0, "disagree": 0, "too_close_to_tell": 1}, "mean_difference": 0.015, "mean_absolute_difference_as_percent_of_the_mean_size": 5.6, "mean_absolute_difference_in_changes_between_members_as_percent_of_their_mean_size": 25.0}, "RPBE against r²SCAN+rVV10": {"on_each_member's_sign": {"agree": 0, "disagree": 2}, "on_each_pair's_order": {"agree": 0, "disagree": 1}, "mean_difference": 0.45, "mean_absolute_difference_as_percent_of_the_mean_size": 166.7, "mean_absolute_difference_in_changes_between_members_as_percent_of_their_mean_size": 400.0}}}, {"quantity": "the reaction energy, in eV", "methods_and_checks": [{"for": ["that of growth on Si"], "about": "Plane-wave PAW DFT on slabs in the DFT code, with no zero-point terms. A learned potential proposed the structures, r²SCAN+rVV10 converged them, and any other method is a single point on those. This sort of step missed our check against measurements. Against 3 measured activation energies of hydrides' and HCl's sticking on Si(001) and Ge(001), with zero-point terms added and the lowest of our mechanisms for each, r²SCAN+rVV10 was off by 0.33 eV on average (98% of their mean size), and too low in each. On the same structures the error was 0.26 eV (77%) in HSE06-D3(BJ), 0.21 eV (62%) in rev-vdW-DF2, 0.19 eV (57%) in RPBE. An apparent activation energy of sticking is only a rough measure of the saddle's energy from the gas. RPBE has no dispersion term, so can put a state that dispersion binds, as it does a large adsorbed molecule, far too high. The methods' agreement is therefore also counted without it."}, {"for": ["none"], "about": "Plane-wave PAW DFT on slabs in the DFT code, with no zero-point terms. A learned potential proposed the structures, r²SCAN+rVV10 converged them, and any other method is a single point on those. This sort of step missed our check against measurements. Against 3 measured activation energies of hydrides' and HCl's sticking on Si(001) and Ge(001), with zero-point terms added and the lowest of our mechanisms for each, r²SCAN+rVV10 was off by 0.33 eV on average (98% of their mean size), and too low in each. On the same structures the error was 0.26 eV (77%) in HSE06-D3(BJ), 0.21 eV (62%) in rev-vdW-DF2, 0.19 eV (57%) in RPBE. An apparent activation energy of sticking is only a rough measure of the saddle's energy from the gas. RPBE has no dispersion term, so can put a state that dispersion binds, as it does a large adsorbed molecule, far too high. The methods' agreement is therefore also counted without it. A value “on a cluster” is a hybrid's on the slab, corrected to the named method on a cluster that is cut from it, and so isn't independent of that hybrid's."}], "members": [{"member": "that of growth on Si", "r²SCAN+rVV10": -0.07, "HSE06-D3(BJ)": -0.01, "rev-vdW-DF2": 0.12, "RPBE": 0.31}, {"member": "none", "r²SCAN+rVV10": -0.1, "HSE06-D3(BJ)": -0.05, "rev-vdW-DF2": 0.07, "RPBE": 0.24, "ωB97M-V on a cluster": -0.17}], "agreement": {"margin": 0.03, "all methods but RPBE and ωB97M-V on a cluster": {"on_each_member's_sign": {"agree": 0, "disagree": 2}, "on_each_pair's_order": {"agree": 0, "disagree": 0, "too_close_to_tell": 1}}, "all methods": {"on_each_member's_sign": {"agree": 0, "disagree": 2}, "on_each_pair's_order": {"agree": 0, "disagree": 0, "too_close_to_tell": 1}}, "HSE06-D3(BJ) against r²SCAN+rVV10": {"on_each_member's_sign": {"agree": 1, "disagree": 0, "too_close_to_tell": 1}, "on_each_pair's_order": {"agree": 0, "disagree": 0, "too_close_to_tell": 1}, "mean_difference": 0.055, "mean_absolute_difference_as_percent_of_the_mean_size": 64.7, "mean_absolute_difference_in_changes_between_members_as_percent_of_their_mean_size": null}, "rev-vdW-DF2 against r²SCAN+rVV10": {"on_each_member's_sign": {"agree": 0, "disagree": 2}, "on_each_pair's_order": {"agree": 0, "disagree": 0, "too_close_to_tell": 1}, "mean_difference": 0.18, "mean_absolute_difference_as_percent_of_the_mean_size": 211.8, "mean_absolute_difference_in_changes_between_members_as_percent_of_their_mean_size": null}, "RPBE against r²SCAN+rVV10": {"on_each_member's_sign": {"agree": 0, "disagree": 2}, "on_each_pair's_order": {"agree": 0, "disagree": 0, "too_close_to_tell": 1}, "mean_difference": 0.36, "mean_absolute_difference_as_percent_of_the_mean_size": 423.5, "mean_absolute_difference_in_changes_between_members_as_percent_of_their_mean_size": null}}}]}